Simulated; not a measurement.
{"formula": "Ag2Au3In2", "space_group": "C2/m", "property": "plasma frequency and Fermi velocity", "method": {"name": "r²SCAN", "program": "The DFT code and BoltzTraP2 26.3.1", "known_error": "In our tests on 28 metals, its plasma frequencies missed the measured ones by 13% in the median and were mostly too high, most of all in the magnets Fe and FeSn, at 1.7 and 2.6 times the measured."}, "notes": ["BoltzTraP2 interpolated the bands from 6852 irreducible k-points. The sums over the Fermi surface are at 300 K, without spin–orbit coupling. The plasma frequency is Drude's, unscreened. All electrons are taken to have one mean free path λ, which isn't calculated. Correlations that make electrons heavier are left out."], "values": {"plasma_frequency_eV": 7.59, "rms_fermi_velocity_1e5_m_per_s": 12.0, "resistivity_times_mean_free_path_1e-16_ohm_m2": 10.6, "lowest_plasma_frequency_eV": 7.29, "highest_plasma_frequency_eV": 7.73, "resistivity_times_mean_free_path_along_best_axis_1e-16_ohm_m2": 9.94, "resistivity_times_mean_free_path_along_worst_axis_1e-16_ohm_m2": 11.5}, "structure": {"cell": {"a": 9.278, "b": 4.204, "c": 6.778, "beta": 98.74}, "sites": [["Ag", "4i", 0.1418, 0, 0.4296], ["Au", "2a", 0, 0, 0], ["Au", "4i", 0.2837, 0, 0.8436], ["In", "4i", 0.4247, 0, 0.2685]], "relaxed_in": "r²SCAN", "starting_structure": "a calculated one from the Alexandria database"}, "ground_state": {"method": "r²SCAN", "program": "dft", "energy_above_hull_meV_per_atom": 71, "magnetic_order": "none"}, "notes_on_the_results": {"notes": ["The plasma frequency is 7.29 eV at 24° from [10−1] and 7.73 across that direction, with a root mean square of 7.59. On their own k-mesh, these sums have 0.29 states per eV and atom at the Fermi level.", "The resistivity times λ is 9.94 × 10⁻¹⁶ Ω m² along [101], 10.4 along b and 11.5 at 19° from [10−1], with a harmonic mean of 10.6.", "The remaining notes are on the crystal's structure and ground state.", "The crystal's relaxation began in space group P-1 with 7 atoms in the primitive cell, and ended within 0.03 Å of the higher symmetry of space group C2/m."]}, "run_times": {"this_property": ["r²SCAN single point with band energies, 13 runs (7 atoms, 384 k-points): from 12 s (bands at 320 k-points) to 35 s (bands at 1,142 k-points) on 16 vCPUs (AMD EPYC), summing to 4.3 min.", "BoltzTraP2, band interpolation and Boltzmann transport, 3 runs (7 atoms, 5 bands): from 11 s (298 irreducible k-points) to 32 s (2,380 irreducible k-points) on 4 vCPUs (AMD EPYC), summing to 55 s.", "BoltzTraP2, band interpolation and Boltzmann transport (7 atoms, 5 bands, 6,852 irreducible k-points): 77 s on 32 vCPUs (AMD EPYC).", "Together these used 1.9 vCPU-hours."]}}